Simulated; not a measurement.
{"series": "Capture at the levels of Al_Ga–S_O in β-Ga₂O₃", "what_changes": "the charge", "about": "These values are gathered from the members' own records, and the series may have further members that aren't given here. A pair of members is compared in the methods that have both. The methods disagree on it if two put it in opposite orders, each by more than any stated margin, and it's otherwise too close to tell if one is within that margin. Signs are counted likewise. A percentage is null where the mean size is within the margin. Agreement between methods doesn't show that they're right.", "quantities": [{"quantity": "the level above the valence band, in eV", "methods_and_checks": ["DFT, in supercells of 120 to 224 sites, with the screened hybrid HSE06, r²SCAN with 1/ε∞ of exact exchange (DD-r²SCAN), the middle-range hybrid HISS and plain r²SCAN. Each has its own band edges and its own curves, along the line between the two charges' minima. A small v is a vacancy. HSE06's levels passed their lab check, missing 55 measured ones, mostly in Si, Ge and GaN, by 0.13 eV on average (10% of the gap), while HISS's and r²SCAN's failed it. HSE06's differences within a host missed by 0.14 eV, nearly their own mean size, its only three in oxides were about 0.4 eV too shallow, and no gate oxide or silicon nitride was checked."], "members": [{"member": "(+3/+2)", "note": "It lies on site 1 of O's 3 kinds (3 Ga at a mean 1.91 Å in the crystal) and site 2 of Ga's 2 kinds (6 O at a mean 2.00 Å in the crystal). +3 is never the stable charge. Its own record has further notes. It's outside the gap in r²SCAN.", "HSE06": 0.6, "DD-r²SCAN": 1.27, "HISS": 1.15, "r²SCAN": -0.15}, {"member": "(+2/+1)", "note": "It lies on site 1 of O's 3 kinds (3 Ga at a mean 1.91 Å in the crystal) and site 2 of Ga's 2 kinds (6 O at a mean 2.00 Å in the crystal). +1 is never the stable charge. Its own record has further notes.", "HSE06": 2.05, "DD-r²SCAN": 2.6, "HISS": 2.69, "r²SCAN": 0.89}, {"member": "(+1/0)", "note": "It lies on site 1 of O's 3 kinds (3 Ga at a mean 1.91 Å in the crystal) and site 2 of Ga's 2 kinds (6 O at a mean 2.00 Å in the crystal). +1 is never the stable charge. Its own record has further notes.", "HSE06": 1.14, "DD-r²SCAN": 1.83, "HISS": 1.72, "r²SCAN": 0.46}], "agreement": {"margin": 0.03, "all methods": {"on_each_pair's_order": {"disagree": 0}}, "DD-r²SCAN against HSE06": {"on_each_member's_sign": {"disagree": 0}, "on_each_pair's_order": {"disagree": 0}, "mean_difference": 0.637, "mean_absolute_difference_as_percent_of_the_mean_size": 50.4, "mean_absolute_difference_in_changes_between_members_as_percent_of_their_mean_size": 9.7}, "HISS against HSE06": {"on_each_member's_sign": {"disagree": 0}, "on_each_pair's_order": {"disagree": 0}, "mean_difference": 0.59, "mean_absolute_difference_as_percent_of_the_mean_size": 46.7, "mean_absolute_difference_in_changes_between_members_as_percent_of_their_mean_size": 6.2}, "r²SCAN against HSE06": {"on_each_pair's_order": {"disagree": 0}, "mean_difference": -0.863, "mean_absolute_difference_as_percent_of_the_mean_size": 68.3, "mean_absolute_difference_in_changes_between_members_as_percent_of_their_mean_size": 33.1}}}, {"quantity": "the mean of the two charges' relaxation energies, in eV", "methods_and_checks": ["DFT, in supercells of 120 to 224 sites, with the screened hybrid HSE06, r²SCAN with 1/ε∞ of exact exchange (DD-r²SCAN), the middle-range hybrid HISS and plain r²SCAN. Each has its own band edges and its own curves, along the line between the two charges' minima. A small v is a vacancy. These missed their lab check: 20 in HSE06, mostly in GaN, were too large by 0.17 eV on average (53% of their mean), as an offset and not a factor, though changes within a host were good to 28%."], "members": [{"member": "(+3/+2)", "note": "It lies on site 1 of O's 3 kinds (3 Ga at a mean 1.91 Å in the crystal) and site 2 of Ga's 2 kinds (6 O at a mean 2.00 Å in the crystal). +3 is never the stable charge. Its own record has further notes. r²SCAN's rests on an extended curve.", "HSE06": 1.16, "DD-r²SCAN": 1.25, "HISS": 1.3, "r²SCAN": 1.01}, {"member": "(+2/+1)", "note": "It lies on site 1 of O's 3 kinds (3 Ga at a mean 1.91 Å in the crystal) and site 2 of Ga's 2 kinds (6 O at a mean 2.00 Å in the crystal). +1 is never the stable charge. Its own record has further notes. HSE06's, DD-r²SCAN's, HISS's and r²SCAN's rest on an extended curve. In r²SCAN the relaxation energy of Al_Ga–S_O(+2) is from a calculated point that the curves leave out, where the carrier has partly spread.", "HSE06": 2.68, "DD-r²SCAN": 2.99, "HISS": 3.22}, {"member": "(+1/0)", "note": "It lies on site 1 of O's 3 kinds (3 Ga at a mean 1.91 Å in the crystal) and site 2 of Ga's 2 kinds (6 O at a mean 2.00 Å in the crystal). +1 is never the stable charge. Its own record has further notes. r²SCAN's rests on an extended curve.", "HSE06": 0.97, "DD-r²SCAN": 1.07, "HISS": 1.12, "r²SCAN": 0.79}]}, {"quantity": "the classical barrier to capturing an electron, in eV, where the level is in the gap and the curves give one under 2.5", "methods_and_checks": ["DFT, in supercells of 120 to 224 sites, with the screened hybrid HSE06, r²SCAN with 1/ε∞ of exact exchange (DD-r²SCAN), the middle-range hybrid HISS and plain r²SCAN. Each has its own band edges and its own curves, along the line between the two charges' minima. A small v is a vacancy. These missed their lab check: half of 16 in HSE06 were 0.12 to 2.3 eV where the measured activation energy is under 0.09, so a high one doesn't show that the real capture is slow."], "members": [{"member": "(+3/+2)", "note": "It lies on site 1 of O's 3 kinds (3 Ga at a mean 1.91 Å in the crystal) and site 2 of Ga's 2 kinds (6 O at a mean 2.00 Å in the crystal). +3 is never the stable charge. Its own record has further notes."}, {"member": "(+2/+1)", "note": "It lies on site 1 of O's 3 kinds (3 Ga at a mean 1.91 Å in the crystal) and site 2 of Ga's 2 kinds (6 O at a mean 2.00 Å in the crystal). +1 is never the stable charge. Its own record has further notes. HSE06's, DD-r²SCAN's, HISS's and r²SCAN's rest on an extended curve.", "HSE06": 0.03, "DD-r²SCAN": 0.0, "HISS": 0.01, "r²SCAN": 0.03}, {"member": "(+1/0)", "note": "It lies on site 1 of O's 3 kinds (3 Ga at a mean 1.91 Å in the crystal) and site 2 of Ga's 2 kinds (6 O at a mean 2.00 Å in the crystal). +1 is never the stable charge. Its own record has further notes."}]}, {"quantity": "the classical barrier to capturing a hole, in eV, where the level is in the gap and the curves give one under 2.5", "methods_and_checks": ["DFT, in supercells of 120 to 224 sites, with the screened hybrid HSE06, r²SCAN with 1/ε∞ of exact exchange (DD-r²SCAN), the middle-range hybrid HISS and plain r²SCAN. Each has its own band edges and its own curves, along the line between the two charges' minima. A small v is a vacancy. These missed their lab check: half of 16 in HSE06 were 0.12 to 2.3 eV where the measured activation energy is under 0.09, so a high one doesn't show that the real capture is slow."], "members": [{"member": "(+3/+2)", "note": "It lies on site 1 of O's 3 kinds (3 Ga at a mean 1.91 Å in the crystal) and site 2 of Ga's 2 kinds (6 O at a mean 2.00 Å in the crystal). +3 is never the stable charge. Its own record has further notes. DD-r²SCAN's rests on an extended curve.", "HSE06": 0.06, "DD-r²SCAN": 0.0, "HISS": 0.0}, {"member": "(+2/+1)", "note": "It lies on site 1 of O's 3 kinds (3 Ga at a mean 1.91 Å in the crystal) and site 2 of Ga's 2 kinds (6 O at a mean 2.00 Å in the crystal). +1 is never the stable charge. Its own record has further notes."}, {"member": "(+1/0)", "note": "It lies on site 1 of O's 3 kinds (3 Ga at a mean 1.91 Å in the crystal) and site 2 of Ga's 2 kinds (6 O at a mean 2.00 Å in the crystal). +1 is never the stable charge. Its own record has further notes. HSE06's and r²SCAN's rest on an extended curve.", "HSE06": 0.02, "r²SCAN": 0.02}]}]}